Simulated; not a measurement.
{"formula": "Mg5Ag", "space_group": "P4/mmm", "property": "electric field gradients and quadrupole couplings", "method": {"name": "r²SCAN", "program": "dft", "known_error": "In our tests on 74 crystals, 83 quadrupole couplings of various elements lay typically 10% from the measured ones, and within 25% four times in five, though small ones can be far off."}, "notes": ["The gradients are for atoms at rest. Vzz is the tensor's principal value of largest size. A coupling is the size of eQVzz/h, for the isotope's tabulated quadrupole moment Q (Stone, IAEA, INDC(NDS)-0833, 2021). A site's number counts its element's sites in the structure's order."], "caution": "Some of these results are doubtful; see the notes after them.", "structure": {"cell": {"a": 3.346, "c": 11.26}, "sites": [["Mg", "1a", 0, 0, 0], ["Mg", "2g", 0, 0, 0.3588], ["Mg", "2h", 0.5, 0.5, 0.1781], ["Ag", "1d", 0.5, 0.5, 0.5]], "relaxed_in": "r²SCAN", "starting_structure": "a calculated one from the Alexandria database"}, "values": {"sites": {"Mg1": {"Vzz_1e21_V_per_m2": 0.24, "asymmetry": 0.0, "Vzz_axis": "along c", "isotope": "25Mg", "quadrupole_coupling_size_MHz": 1.15, "highest_NQR_line_MHz": 0.344}, "Mg2": {"Vzz_1e21_V_per_m2": 0.27, "asymmetry": 0.0, "Vzz_axis": "along c (towards a neighbouring Mg)", "isotope": "25Mg", "quadrupole_coupling_size_MHz": 1.28, "highest_NQR_line_MHz": 0.384}, "Mg3": {"Vzz_1e21_V_per_m2": 0.19, "asymmetry": 0.0, "Vzz_axis": "along c", "isotope": "25Mg", "quadrupole_coupling_size_MHz": 0.932, "highest_NQR_line_MHz": 0.279}, "Ag": {"Vzz_1e21_V_per_m2": 1.69, "asymmetry": 0.0}}}, "ground_state": {"method": "r²SCAN", "program": "dft", "energy_above_hull_meV_per_atom": 33, "magnetic_order": "none"}, "notes_on_the_results": {"notes": ["At Ag, a coarser mesh of k-points may change the gradient by up to a quarter, or by 0.04 × 10²¹ V/m² where it is small."]}, "run_times": {"this_property": ["r²SCAN single point with electric field gradients (6 atoms, 2,890 k-points): 14 s on 16 vCPUs (Intel Xeon).", "r²SCAN single point with electric field gradients (6 atoms, 1,452 k-points): 25 s on 4 vCPUs (Intel Xeon).", "Together these used 5.4 vCPU-minutes."]}}